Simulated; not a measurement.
{"step": "Mo((CH3)3CN)2(NH2)* → Mo((CH3)3CN)2(NH)* + H*", "face": "β-Mo₂N(001)", "about": "Part of a network of reactions for the thermal atomic layer deposition of Mo2N on itself. The slab was cut from the crystal at rev-vdW-DF2's lattice (a = 4.244, c = 7.987 Å), and is 10.3 Å thick, with its lowest 67% of atoms held and Mo and N outermost. In rev-vdW-DF2 it had the lowest surface energy of 12 endings with the film's own formula, of 8 low-index faces that aren't polar, each in its smallest cell. In rev-vdW-DF2's tests of this slab with Cl, CO and an adatom, a finer k-mesh than the energies' moved an energy of adsorption by up to 0.03 eV (1.3%), a wider cell (where the site was the same) by 0.01 eV (0.4%), and more held layers by 0.01 eV (0.6%), where the percentages are of those energies' mean size. In rev-vdW-DF2 3.5% of the bulk crystal's phonon modes are imaginary, down to 125i cm⁻¹, so it may distort, though this slab didn't. By that functional's static energies this ending would take up more N wherever the film is stable, so a lone fragment here binds to a face that would probably be partly covered. Vibrations are taken on a rigid slab, so by the reduced mass the stretch of a bond to one of its N, other than H's, can be a quarter or more too low. The film is taken to be this form of the crystal, though it may grow in another, or be amorphous.", "method": "Plane-wave PAW DFT in our DFT code. rev-vdW-DF2 made the structures and vibrations, from starts that learned potentials proposed, and r²SCAN+rVV10, optB88-vdW and RPBE are single points on those structures. optB88-vdW is close kin to rev-vdW-DF2, so their agreement shows little, and RPBE has no dispersion, so it binds large fragments too weakly. A star marks what is adsorbed. Each fragment is alone in its cell on a clean face, where a film that grows is crowded and rough. Energies are electronic, with no zero-point energy unless they say so. The slab is Mo108N54, with its lowest 108 atoms held, in a cell of 1.62 nm² by 27.5 Å, with a dipole correction. Its k-mesh is 2×2 shifted for structures and 2×2 shifted for energies, which are extrapolated from a Gaussian smearing of 0.2 eV. Each energy had a search for lower electronic states. rev-vdW-DF2's also tested for a magnet, and the other methods have spin only where it found one. Wavenumbers are with the slab held still, so by the reduced mass the stretch of a bond to one of its atoms is too low, by up to about half where that atom is much the lighter. Reactants and products are each at their lowest found, and apart, from runs that aren't among those timed here. Atoms count as bonded within 1.22 times the sum of their covalent radii plus 0.1 Å, and hollows of different stacking aren't told apart.", "search": "The learned potential PET-MAD began 18 scans and 40 guesses with the bonds half made, and refined the lowest, which it also tried at 24 other places. Another learned potential climbed from 32 copies of the lowest tops. DFT tried 4 of the lowest paths, and a lower one may exist. Moves between sites and conformers are taken to be faster than the step. One calculator jumped between all these structures, which is the likely cause of any warning on its trajectory's energy.", "known_errors": ["Against 15 barriers of small molecules on Ru, Rh, Ir and NiAl, derived from measurements (three are those of functionals that match molecular beams, one of them RPBE), the mean absolute error was 0.41 eV (46% of the mean size) in rev-vdW-DF2, 0.50 (55%) in r²SCAN+rVV10, 0.35 (39%) in optB88-vdW and 0.16 (18%) in RPBE. On average rev-vdW-DF2 put the 7 from the gas 0.56 eV (77%) too low, the 5 splittings on the surface 0.29 eV (31%) too low and the 3 recombinations 0.28 eV (22%) too high. In rev-vdW-DF2, 29 differences between them of over 0.2 eV (0.87 on average) were 58% off, and 86% had the right sign. So rev-vdW-DF2 missed our pass mark (0.2 eV and 25%, with differences under 50% off and 85% right in sign). RPBE met it. Trends between faces are barely tested. No measured case had a halogen, a precursor or a large ligand, or was on Mo or a silicide.", "In all 26 whole reactions that were checked against tabulated enthalpies (of metal halides, carbonyls and RuO₄), all four methods put the way from the gaseous precursor to the film too far uphill, by a mean 1.6 to 1.9 eV a molecule (47% to 57% of the mean size). Their spread doesn't show this error, and how it's shared among the steps is unknown.", "A random 162 steps were searched again on PET-MAD alone, about three times as hard and from another seed. In rev-vdW-DF2 its top was over 0.1 eV lower (about 14% of a typical barrier) in 24, and that much higher in 11. Only 10 of the lower ones were converged saddles that lead to the products, and those were at most 0.5 eV lower.", "As a test of the program alone, VASP made r²SCAN+rVV10 single points on the same structures for 1099 steps of smaller fragments without spin. Its barriers differed from our DFT code's by a mean 0.004 eV (0.6% of their mean size), and by at most 0.03."], "outcome": "The top is a saddle that was converged on DFT's forces, with a negative curvature along its mode. DFT relaxations from its two sides gave the structures before and after it. Those could stop at 0.05 eV/Å, so either may be a shelf and no true minimum.", "top_above_the_reactants_eV": {"rev-vdW-DF2": 1.17, "r²SCAN+rVV10": 1.22, "optB88-vdW": 1.19, "RPBE": 1.03, "range": "0.19 eV, 16% of their mean size (0.05 eV without RPBE)"}, "reaction_energy_eV": {"rev-vdW-DF2": -0.07, "r²SCAN+rVV10": -0.1, "optB88-vdW": -0.01, "RPBE": -0.03, "range": "0.09 eV, of values near zero (0.09 eV without RPBE)", "signs": "too near zero to tell"}, "rates": {"about": "By transition-state theory, at kT/h over the highest in free energy of the top and the two sides, with no tunnelling, diffusion or count of equivalent paths. Where two fragments meet, a constant is per site, and is to be multiplied by both coverages. The adsorbate's atoms vibrate harmonically on a rigid slab, with imaginary modes and those under 50 cm⁻¹ raised to that, which understates the entropy of what is loosely bound.", "°C": [200, 300, 400], "forward": {"rev-vdW-DF2_zero_point_change_to_the_top_eV": -0.23, "rev-vdW-DF2_prefactor_over_the_top_at_300_°C_per_s": "4.0e+13", "log10_rate_constant_per_s": {"rev-vdW-DF2": [3.5, 5.3, 6.6], "r²SCAN+rVV10": [3.0, 4.9, 6.3], "optB88-vdW": [3.3, 5.2, 6.5], "RPBE": [5.0, 6.6, 7.7], "range": [2.0, 1.7, 1.4], "range_without_RPBE": [0.5, 0.4, 0.3]}}, "backward": {"rev-vdW-DF2_zero_point_change_to_the_top_eV": -0.04, "rev-vdW-DF2_prefactor_over_the_top_at_300_°C_per_s": "2.2e+13", "log10_rate_constant_per_s": {"rev-vdW-DF2": [0.5, 2.8, 4.4], "r²SCAN+rVV10": [-0.4, 2.1, 3.8], "optB88-vdW": [1.0, 3.2, 4.7], "RPBE": [2.4, 4.4, 5.8], "range": [2.8, 2.3, 2.0], "range_without_RPBE": [1.4, 1.1, 0.9]}}}, "in_rev-vdW-DF2": {"apart": {"Mo((CH3)3CN)2(NH2)*": "Mo to 4 Mo; N to 1 Mo (×3)", "Mo((CH3)3CN)2(NH)*": "Mo to 4 Mo and 1 N; N to 1 Mo (×2); N to 2 Mo", "H*": "H to 4 Mo"}, "along_the_path": {"before": {"eV_against_the_top_on_the_structures_mesh": -1.11, "parting_N30–H31_Å": 1.02, "bonded": "Mo to 4 Mo; N to 1 Mo (×3)"}, "top": {"eV_against_the_top_on_the_structures_mesh": 0.0, "parting_N30–H31_Å": 1.43, "bonded": "Mo to 4 Mo; N to 1 Mo (×3); H to 2 Mo"}, "after": {"eV_against_the_top_on_the_structures_mesh": -1.03, "parting_N30–H31_Å": 2.69, "bonded": "Mo to 4 Mo; N to 1 Mo (×3); H to 4 Mo"}}, "at_the_top": {"bonds_to_the_slab_Å": {"Mo1–Mo(s)": [2.66, 2.75, 2.78, 3.27], "N15–Mo(s)": [2.02], "N29–Mo(s)": [2.05], "N30–Mo(s)": [2.13], "H31–Mo(s)": [1.95, 2.15]}, "own_bonds_Å": {"C2–C6": 1.54, "C6–C7": 1.54, "C6–C11": 1.54, "Mo1–N15": 1.95, "C6–N15": 1.46, "C16–C20": 1.54, "C20–C21": 1.54, "C20–C25": 1.54, "Mo1–N29": 1.93, "C20–N29": 1.46, "Mo1–N30": 1.95}, "bader_charge_e": -1.19, "bader_charges_e": {"Mo1": 1.32, "C2": 0.01, "C6": 0.39, "C7": 0.01, "C11": 0.02, "N15": -1.17, "C16": 0.02, "C20": 0.38, "C21": 0.01, "C25": 0.02, "N29": -1.17, "N30": -1.12}, "work_function_eV": {"clean": 4.16, "with_it": 3.49}, "d_band_centre_of_the_bonded_atoms_when_clean_eV": -0.32, "largest_move_of_a_slab_atom_Å": 0.2, "wavenumbers_cm-1": "1300i 44 53 60 70 72 90 108 133 175 185 197 209 235 241 248 252 273 281 288 295 321 338 351 352 371 385 388 449 481 502 502 510 603 609 616 646 771 774 878 879 886 892 907 920 922 980 985 986 1007 1008 1010 1155 1163 1183 1187 1191 1191 1213 1291 1294 1318 1327 1350 1354 1402 1402 1411 1415 1416 1422 1425 1428 1440 1442 1443 1451 2755 2767 2847 2893 2921 2924 2958 2962 2962 2970 2986 2990 3003 3005 3006 3009 3015 3016 3345", "structure_Å": "Mo1 0.00 0.00 1.75; C2 -1.95 -3.68 2.80; H3 -2.85 -3.05 2.68; H4 -1.82 -4.31 1.89; H5 -2.11 -4.38 3.64; C6 -0.69 -2.82 3.00; C7 0.56 -3.72 3.04; H8 0.51 -4.44 3.87; H9 1.46 -3.11 3.15; H10 0.63 -4.29 2.10; C11 -0.82 -2.06 4.33; H12 0.07 -1.43 4.49; H13 -1.71 -1.41 4.32; H14 -0.90 -2.74 5.19; N15 -0.56 -1.86 1.91; C16 -1.17 1.88 4.30; H17 -0.28 1.26 4.54; H18 -1.38 2.51 5.17; H19 -2.03 1.21 4.14; C20 -0.92 2.72 3.04; C21 -2.17 3.56 2.74; H22 -1.95 4.25 1.89; H23 -3.03 2.92 2.48; H24 -2.44 4.20 3.59; C25 0.28 3.66 3.27; H26 1.19 3.08 3.51; H27 0.08 4.35 4.11; H28 0.47 4.25 2.36; N29 -0.59 1.83 1.93; N30 1.95 -0.02 1.86; H31 3.00 -0.60 1.09; H32 2.51 0.68 2.37; Mo(s) -2.52 0.02 -0.33; Mo(s) 1.74 0.02 -0.26; Mo(s) -0.49 -1.98 -0.10; Mo(s) -0.43 2.03 -0.10; Mo(s) 3.88 -2.04 -0.25"}}, "notes": ["Whatever has over nine atoms other than H is in a wider cell than the rest. Each energy is taken against its own cell's clean slab."], "doubts": ["Some of these results are doubtful; see the notes after them."], "notes_on_the_results": {"doubts": ["Mo((CH3)3CN)2(NH2)* had the program's warning on its electronic state: density in vacuum.", "The top had the program's warning on its electronic state: density in vacuum."]}, "run_times": ["a search for a fragment's poses with the learned potential PET-MAD (194 atoms): 1,768 s on 16 vCPUs (Intel Xeon).", "a search for a step's saddles with the learned potential PET-MAD (194 atoms): 1,363 s on 16 vCPUs (AMD EPYC).", "rev-vdW-DF2 search for a saddle and its ends in our DFT code, with the learned potential PET-MAD choosing the steps, 2 runs (194 atoms): 3,171 to 4,020 s each on 16 vCPUs (AMD EPYC, Intel Xeon).", "rev-vdW-DF2 relaxation of a slab in our DFT code (162 atoms): 446 s on 16 vCPUs (Intel Xeon).", "rev-vdW-DF2 single point on a slab in our DFT code, with a search for lower electronic states, 3 runs (162 to 194 atoms): 73 to 1,867 s each on 16 vCPUs (AMD EPYC, Intel Xeon).", "r²SCAN+rVV10 single point on a slab in our DFT code, with a search for lower electronic states, 2 runs (162 to 194 atoms): 229 to 1,142 s each on 16 vCPUs (AMD EPYC, Intel Xeon).", "optB88-vdW single point on a slab in our DFT code, with a search for lower electronic states, 2 runs (162 to 194 atoms): 88 to 139 s each on 16 vCPUs (AMD EPYC, Intel Xeon).", "RPBE single point on a slab in our DFT code, with a search for lower electronic states, 2 runs (162 to 194 atoms): 68 to 310 s each on 16 vCPUs (AMD EPYC, Intel Xeon).", "searches for saddles and their ends with a learned potential, and not DFT (194 atoms): 22 s on one shared H100.", "rev-vdW-DF2 force constants of an adsorbate by finite differences in our DFT code, 6 runs (194 atoms): 1,504 to 3,531 s each on 16 vCPUs (AMD EPYC, Intel Xeon)."]}